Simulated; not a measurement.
{"formula": "HoGa3", "space_group": "P6_3/mmc", "property": "Bader charges", "method": {"name": "r²SCAN, with Bader's analysis of the density", "program": "our DFT code", "known_error": "In our tests on ten compounds of lanthanides with 4f in the core, our DFT code's charge on the lanthanide was 0.03 to 0.08 e higher than VASP's, and no other element's differed by more."}, "notes": ["Sites are numbered by element in the order of the structure's list, and are given only where an element's atoms differ by 0.05 e or more.", "A Bader charge is not an oxidation state: in a salt it's usually smaller, and in an alloy it also counts how the atoms share the space.", "Our own script averages the atoms' charges, and gives any maximum of the density on a bond between two like atoms of a non-metal or metalloid to those atoms.", "Electrons between the atoms, as in an electride, count as an atom's unless the density has a maximum there.", "The remaining notes are on the crystal's structure and ground state.", "Ho is calculated as trivalent, with its 4f electrons held in the core, so their moment and levels are left out. Its PAW file is pslibrary's, regenerated with an added f projector that was set by agreement with VASP."], "structure": {"cell": {"a": 6.076, "c": 9.339}, "sites": [["Ho", "2a", 0, 0, 0], ["Ho", "2c", "1/3", "2/3", 0.25], ["Ga", "6g", 0.5, 0, 0], ["Ga", "6h", 0.8137, 0.6274, 0.25]], "relaxed_in": "r²SCAN", "starting_structure": "a calculated one from the Materials Project"}, "values": {"mean_charges_e": {"Ho": 1.4, "Ga": -0.47}, "charges_of_unlike_sites_e": {"Ho1": 1.43, "Ho2": 1.38}, "mean_basin_volumes_Å3": {"Ho": 16.2, "Ga": 19.5}}, "ground_state": {"method": "r²SCAN", "program": "our DFT code", "energy_above_hull_meV_per_atom": 11, "magnetic_order_without_4f_moments": "none"}, "notes_on_the_results": {"notes": ["The remaining notes are on the crystal's structure and ground state.", "The crystal lies 11 meV per atom above another structure of this formula, one from the Materials Project in space group P6_3/mmc too but with its atoms arranged differently."]}, "run_times": {"this_property": ["Our DFT code, r²SCAN single point with Bader charges (16 atoms, 384 k-points): 24 s on 4 vCPUs (AMD EPYC)."]}}